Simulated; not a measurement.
{"formula": "LiH2PO3", "space_group": "Pna2_1", "property": "effective masses", "method": {"name": "r²SCAN without spin–orbit coupling or phonons, as the bare bands' conductivity masses, averaged over each edge's carriers at 300 K", "program": "The DFT code and BoltzTraP2 26.3.1"}, "notes": ["A carrier's mass is the harmonic mean over directions.", "The distance to the next band is the least at one k-point, among the states within 0.1 eV of the edge.", "Values are capped at 50 mₑ. A heavier mass is only rough, and the interpolation's noise can make it far too light.", "Coordinates of k are in the reciprocal axes of the conventional cell.", "The remaining notes are on the crystal's structure and ground state.", "The gap in r²SCAN is typically 20 to 30% too narrow, by our tests."], "caution": "Some of these results are doubtful; see the notes after them.", "structure": {"cell": {"a": 11.033, "b": 5.048, "c": 5.154}, "sites": [["Li", "4a", 0.0796, 0.0141, 0], ["H", "4a", 0.1282, 0.5762, 0.396], ["H", "4a", 0.1599, 0.5013, 0.8632], ["P", "4a", 0.1537, 0.32, 0.4836], ["O", "4a", 0.0693, 0.1218, 0.3614], ["O", "4a", 0.1229, 0.3337, 0.7852], ["O", "4a", 0.2124, 0.771, 0.9414]], "relaxed_in": "r²SCAN", "starting_structure": "a calculated one from the Materials Project"}, "values": {"electron_mass_mₑ": 3.7, "electron_masses_by_direction_mₑ": {"along c": 2.2, "along b": 3.5, "along a": 17}, "electron_density_of_states_mass_mₑ": 10, "effective_density_of_conduction_states_at_300_K_per_cm3": 8.2e+20, "conduction_bottom_at": "zone-boundary point k = (0.5, 0.5, 0.5)", "distance_to_the_next_conduction_band_eV": 0.0, "hole_mass_mₑ": 11, "hole_masses_by_direction_mₑ": {"along b": 7.6, "along c": 8.0, "along a": "over 50"}, "hole_density_of_states_mass_mₑ": 17, "effective_density_of_valence_states_at_300_K_per_cm3": 1.7e+21, "valence_top_at": "zone-boundary point k = (0, 0.5, 0.5)", "distance_to_the_next_valence_band_eV": 0.0}, "ground_state": {"method": "r²SCAN", "program": "dft", "energy_above_hull_meV_per_atom": 2, "magnetic_order": "none"}, "notes_on_the_results": {"notes": ["Two bands meet at the conduction bottom.", "The valence band comes within 0.02 eV of its top at the zone-boundary point k = (0.5, 0.5, 0.5) too.", "Holes, whose edge lies at the zone-boundary point k = (0, 0.5, 0.5): 7.57 mₑ along b, 7.98 along c and 110 along a, with a harmonic mean of 11.2. Their band comes within 0.02 eV of that edge at the zone-boundary point k = (0.5, 0.5, 0.5), where the gap counts as direct. Their density-of-states mass, with all bands and valleys, is 16.6 mₑ. Two bands meet at the edge.", "HSE06 puts the conduction bottom at zone-boundary point k = (0, 0.5, 0.5), so the electrons' masses may differ from these."], "on_the_method": {"known_error": "We have no test on bands as narrow as its electrons' and holes', whose masses depend strongly on the functional, and whose real carriers often hop as small polarons."}}, "run_times": {"this_property": ["r²SCAN single point with band energies, 6 runs (28 atoms, 32 k-points): from 12 s (bands at 48 k-points) to 30 s (bands at 320 k-points) on 16 vCPUs (AMD EPYC), summing to 2.2 min.", "r²SCAN single point with band energies (28 atoms, 32 k-points, bands at 2 k-points): 18 s on 4 vCPUs (AMD EPYC).", "BoltzTraP2, band interpolation and Boltzmann transport (28 atoms, 12 bands, 772 irreducible k-points): 30 s on 4 vCPUs (AMD EPYC).", "Together these used 39 vCPU-minutes."]}}